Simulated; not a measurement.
{"formula": "Ta2NiP", "space_group": "P2_1/m", "property": "plasma frequency and Fermi velocity", "method": {"name": "r²SCAN", "program": "The DFT code and BoltzTraP2 26.3.1", "known_error": "In our tests on 28 metals, its plasma frequencies missed the measured ones by 13% in the median and were mostly too high, most of all in the magnets Fe and FeSn, at 1.7 and 2.6 times the measured."}, "notes": ["BoltzTraP2 interpolated the bands from 494 irreducible k-points. The sums over the Fermi surface are at 300 K, without spin–orbit coupling. The plasma frequency is Drude's, unscreened. All electrons are taken to have one mean free path λ, which isn't calculated. Correlations that make electrons heavier are left out."], "structure": {"cell": {"a": 4.991, "b": 3.481, "c": 6.984, "beta": 110.12}, "sites": [["Ta", "2e", 0.19, 0.25, 0.4242], ["Ta", "2e", 0.1949, 0.25, 0.9238], ["Ni", "2e", 0.638, 0.25, 0.7829], ["P", "2e", 0.6411, 0.25, 0.2845]], "relaxed_in": "r²SCAN", "starting_structure": "a calculated one, made by putting other elements into a structure from the Materials Project or the Crystallography Open Database and relaxing it with the learned potential PET-OMat"}, "values": {"plasma_frequency_eV": 3.63, "rms_fermi_velocity_1e5_m_per_s": 4.09, "resistivity_times_mean_free_path_1e-16_ohm_m2": 15.9, "lowest_plasma_frequency_eV": 2.91, "highest_plasma_frequency_eV": 4.25, "resistivity_times_mean_free_path_along_best_axis_1e-16_ohm_m2": 11.5, "resistivity_times_mean_free_path_along_worst_axis_1e-16_ohm_m2": 25.6}, "ground_state": {"method": "r²SCAN", "program": "dft", "energy_above_hull_meV_per_atom": 0, "magnetic_order": "none"}, "notes_on_the_results": {"notes": ["The plasma frequency is 4.25 eV along b, 3.61 at 3° from the normal to the bc plane and 2.91 at 3° from c, with a root mean square of 3.63. On their own k-mesh, these sums have 0.43 states per eV and atom at the Fermi level.", "The resistivity times λ is 11.5 × 10⁻¹⁶ Ω m² along b, 15.8 at 4° from the normal to the bc plane and 25.6 at 4° from c, with a harmonic mean of 15.9."]}, "run_times": {"this_property": ["r²SCAN single point with band energies, 3 runs (8 atoms, 378 k-points): from 9 s (bands at 180 k-points) to 13 s (bands at 320 k-points) on 16 vCPUs (AMD EPYC), summing to 35 s.", "BoltzTraP2, band interpolation and Boltzmann transport, 2 runs (8 atoms, 5 bands): 3 s (180 irreducible k-points) and 3 s (494 irreducible k-points) on 4 vCPUs (Intel Xeon).", "Together these used 9.7 vCPU-minutes."]}}